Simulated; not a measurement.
{"formula": "Ba2CdAs2", "space_group": "Cmc2_1", "property": "infrared spectrum", "method": {"name": "r²SCAN+rVV10, from the harmonic vibrations at Γ and the Born charges, with the response to a field in r²SCAN", "program": "dft", "known_error": "In our tests of r²SCAN on 200 measured infrared and Raman lines of 41 crystals, half of the frequencies were within 1.6% and nine in ten within 7%, soft ones worst, but no intensity was compared with a measurement."}, "notes": ["By symmetry, the optical modes are 5A2, seen in Raman spectra alone; and 9A1 + 4B1 + 9B2, seen in both Raman and infrared spectra.", "Only a few kinds of bond are examined in naming a mode's motion, so it may also stretch others.", "The lines are at their harmonic, transverse frequencies. Stability away from Γ wasn't calculated. Intensities are areas, averaged over directions and for a mole of the formula as it's written. A relative one has the largest as 100, and is null where symmetry forbids the line. Brackets give the direction of the field that is absorbed. Only the main shares of the kinetic energy are given."], "caution": "The crystal's structure or ground state is in some doubt; see the notes after the results.", "structure": {"cell": {"a": 4.596, "b": 17.388, "c": 8.071}, "sites": [["Ba", "4a", 0, 0.0388, 0], ["Ba", "4a", 0, 0.204, 0.335], ["Cd", "4a", 0, 0.406, 0.1481], ["As", "4a", 0, 0.1715, 0.7277], ["As", "4a", 0, 0.4403, 0.8001]], "relaxed_in": "r²SCAN+rVV10", "starting_structure": "a measured one from the Crystallography Open Database"}, "values": {"infrared_active_lines": 22, "strongest_line_cm-1": 135, "its_intensity_km_per_mol": 293, "total_intensity_km_per_mol": 1208, "highest_polar_longitudinal_frequency_cm-1": 191, "lines": [{"frequency_cm-1": 58, "symmetry": "B2 (∥ b)", "relative_intensity": 2, "raman_active": true, "kinetic_energy": "Cd 45%, Ba 40%"}, {"frequency_cm-1": 59, "symmetry": "A1 (∥ c)", "relative_intensity": 0, "raman_active": true, "kinetic_energy": "Ba 62%, As 30%"}, {"frequency_cm-1": 59, "symmetry": "A2", "relative_intensity": null, "raman_active": true, "kinetic_energy": "Ba 71%, As 18%"}, {"frequency_cm-1": 66, "symmetry": "B1 (∥ a)", "relative_intensity": 0, "raman_active": true, "kinetic_energy": "Ba 92%"}, {"frequency_cm-1": 67, "symmetry": "A1 (∥ c)", "relative_intensity": 3, "raman_active": true, "kinetic_energy": "Cd 70%, Ba 23%"}, {"frequency_cm-1": 71, "symmetry": "A1 (∥ c)", "relative_intensity": 0, "raman_active": true, "kinetic_energy": "Ba 67%, Cd 25%"}, {"frequency_cm-1": 76, "symmetry": "A2", "relative_intensity": null, "raman_active": true, "kinetic_energy": "Ba 54%, Cd 36%"}, {"frequency_cm-1": 80, "symmetry": "A1 (∥ c)", "relative_intensity": 2, "raman_active": true, "kinetic_energy": "Ba 77%"}, {"frequency_cm-1": 84, "symmetry": "B2 (∥ b)", "relative_intensity": 0, "raman_active": true, "kinetic_energy": "Ba 54%, Cd 41%"}, {"frequency_cm-1": 90, "symmetry": "A2", "relative_intensity": null, "raman_active": true, "kinetic_energy": "Ba 68%, Cd 23%"}, {"frequency_cm-1": 93, "symmetry": "B1 (∥ a)", "relative_intensity": 0, "raman_active": true, "kinetic_energy": "Cd 49%, As 28%, Ba 23%"}, {"frequency_cm-1": 94, "symmetry": "B2 (∥ b)", "relative_intensity": 3, "raman_active": true, "kinetic_energy": "Ba 45%, Cd 31%, As 24%"}, {"frequency_cm-1": 106, "symmetry": "B2 (∥ b)", "relative_intensity": 48, "raman_active": true, "kinetic_energy": "Ba 77%, As 19%"}, {"frequency_cm-1": 109, "symmetry": "A1 (∥ c)", "relative_intensity": 7, "raman_active": true, "kinetic_energy": "Ba 52%, Cd 28%, As 21%"}, {"frequency_cm-1": 122, "symmetry": "B2 (∥ b)", "relative_intensity": 0, "raman_active": true, "kinetic_energy": "Ba 74%, As 17%"}, {"frequency_cm-1": 122, "symmetry": "A2", "relative_intensity": null, "raman_active": true, "kinetic_energy": "As 96%"}, {"frequency_cm-1": 130, "symmetry": "B1 (∥ a)", "relative_intensity": 78, "raman_active": true, "kinetic_energy": "As 70%, Ba 30%"}, {"frequency_cm-1": 131, "symmetry": "A1 (∥ c)", "relative_intensity": 11, "raman_active": true, "kinetic_energy": "As 71%, Ba 23%"}, {"frequency_cm-1": 134, "symmetry": "B2 (∥ b)", "relative_intensity": 62, "raman_active": true, "kinetic_energy": "As 47%, Cd 39%", "motion": "stretches Cd–As"}, {"frequency_cm-1": 135, "symmetry": "A1 (∥ c)", "relative_intensity": 100, "raman_active": true, "kinetic_energy": "As 75%, Ba 19%", "motion": "stretches Cd–As"}, {"frequency_cm-1": 143, "symmetry": "A1 (∥ c)", "relative_intensity": 11, "raman_active": true, "kinetic_energy": "As 81%"}, {"frequency_cm-1": 151, "symmetry": "B2 (∥ b)", "relative_intensity": 4, "raman_active": true, "kinetic_energy": "As 72%, Ba 21%"}, {"frequency_cm-1": 151, "symmetry": "B2 (∥ b)", "relative_intensity": 10, "raman_active": true, "kinetic_energy": "As 87%"}, {"frequency_cm-1": 155, "symmetry": "B2 (∥ b)", "relative_intensity": 7, "raman_active": true, "kinetic_energy": "As 87%", "motion": "stretches Cd–As"}, {"frequency_cm-1": 163, "symmetry": "A2", "relative_intensity": null, "raman_active": true, "kinetic_energy": "As 68%, Cd 29%", "motion": "stretches Cd–As"}, {"frequency_cm-1": 163, "symmetry": "B1 (∥ a)", "relative_intensity": 64, "raman_active": true, "kinetic_energy": "As 68%, Cd 28%", "motion": "stretches Cd–As"}, {"frequency_cm-1": 165, "symmetry": "A1 (∥ c)", "relative_intensity": 0, "raman_active": true, "kinetic_energy": "As 72%, Cd 15%"}]}, "ground_state": {"method": "r²SCAN+rVV10", "program": "dft", "energy_above_hull_meV_per_atom": 0, "magnetic_order": "none"}, "notes_on_the_results": {"notes": ["The Born charges, as means over directions and each element's atoms, are 2.34 for Ba, 1.90 for Cd and −3.29 for As. A line's dipole needn't follow from the mean Born charges, since their principal values run from 1.42 to 3.67 for Ba.", "The remaining notes are on the crystal's structure and ground state.", "Learned potentials relaxed some other structures of this formula and put them higher, and DFT didn't calculate them, so one may still be lower.", "At its size, the gap in r²SCAN+rVV10 is typically 20 to 40% too narrow, by our tests, and can be under half the real one."]}, "run_times": {"this_property": ["r²SCAN+rVV10 finite-difference Γ-point phonons with their ground state (10 atoms, 144 k-points): 2.1 min on 16 vCPUs (AMD EPYC).", "r²SCAN DFPT permittivity and Born charges with their ground state (10 atoms, 144 k-points, 864-point k-mesh for the density and further k-points of its own for the field's response): 1.8 min on 16 vCPUs (AMD EPYC).", "Together these used 62 vCPU-minutes."]}}